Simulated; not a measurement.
{"material": "amorphous SiO₂/largely crystalline HfO₂ with an oxide layer of 75% Ba and 25% Ti", "family": "dipole layers between amorphous silica and largely crystalline hafnia", "design": {"dopant": "Ba", "codopant": "Ti", "share": 25}, "added_cations_1e14_per_cm2": {"Ba": 5.44, "Ti": 1.81}, "method": "Learned potentials made this structure. NEP89 quenched the two films, and PET-MAD relaxed them, and then, with every mass set to 25 u, melted the middle of the stack at 5000 K, held it at 3200 K for 4.5 ps, cooled it to 1400 K in 9 ps and then to 100 K, and relaxed it. r²SCAN at 500 eV (PAW, Γ point, dipole correction) then relaxed it for up to 12 steps, towards 0.12 eV/Å. Atoms tagged 0 stayed where the potentials put them, and those tagged 2 moved as one body. The undoped stacks' and crystalline oxides' values were calculated beforehand in the DFT code, with the same PAW files. A threshold shift is the vacuum step of a blank, which is the same stack with a layer of HfO₂, less this stack's.", "check_against_measurements": "This method missed its check: for six elements, differences between mean shifts were 0.32 V off, where 0.25 was allowed and predicting no change gives 0.44. That supports a large change's direction, and not its size. The other quantities are unchecked. No measured shift was compared for Ba. Measured with Ti alone, in other stacks: about +0.25 V for 1 nm of its oxide (Maeng et al., Applied Physics Letters 96, 082905, 2010).", "limits": "There is no silicon channel, gate metal or fixed charge, and the layer was put at the interface by hand. The potentials have no explicit long-range electrostatics. PET-MAD's energies favour large dipoles more than r²SCAN's do, so it probably exaggerates differences between layers. The slab's free faces can set its gap. The melt's height is fixed by an assumed volume for each oxide, which the added thickness mostly repeats.", "note": "This is one small glass. Its step scatters from glass to glass by 0.6 to 1.2 V, depending on the layer, so only the mean of many is a prediction. A state's shares are as the DFT code divides it among the atoms, and another division would give other shares.", "zero_of_the_shifts": "The blank only adds HfO₂ to HfO₂, which should shift nothing, yet its vacuum step lies 0.26 ± 0.05 V from that of the stack with no layer, for an unknown cause. So the zero of these shifts is unsure by about that much, and those from the blank were mostly more negative than the measured ones.", "threshold_shift_of_all_cells_V": {"mean": -1.033, "standard_error": 0.081, "cells": 127, "mean_from_the_stack_with_no_layer": -0.768}, "r2SCAN": {"vacuum_step_hafnia_less_silica_eV": -0.066, "slab_gap_eV": 3.555, "highest_filled_state_shares": {"O": 0.96, "Si": 0.0, "Hf": 0.04, "Ti": 0.0, "Ba": 0.0}, "lowest_empty_state_shares": {"O": 0.24, "Si": 0.01, "Hf": 0.04, "Ti": 0.68, "Ba": 0.02}, "threshold_shift_V": -1.362, "largest_force_left_eV_per_angstrom": 0.072, "dopants": {"Ba": {"effective_coordination_number": 5.78, "oxygen_bond_angstrom": 2.722, "share_of_its_oxygens_on_Si": 0.41, "share_of_its_oxygens_on_Hf": 0.66}, "Ti": {"effective_coordination_number": 4.66, "oxygen_bond_angstrom": 1.88, "share_of_its_oxygens_on_Si": 0.7, "share_of_its_oxygens_on_Hf": 0.2}}, "Si_O_Si_bridges": 42, "oxygens_on_one_Si": 12, "O_O_bonds": 0}, "structure_from_the_learned_potentials": {"cell_angstrom": [10.5, 10.5, 30.0], "elements": "O Si Si Si O O O Si O O O Si Si O Si O Si Si Si O Si O O Si O O O Si Si O O O O O Si O O Si O O Si O O O O Si O O Si O O O O Si O Si O O O Si Si O O Si O O O O O O O O O O O O O O O Hf O O O Hf O O O Hf O O Hf O Hf O O O O Hf O O O Hf O O Hf O O Hf Hf Hf O O O Hf O Hf O O O O O Hf Hf Hf Hf O O O Hf Hf O O Hf O O O Hf Hf Hf O Hf O O O O O O Ti Ba Ba O Ti Ba O Ba O O Ba O O O Ba", "tags": "001111000001101110010001101001100011101001111100110101001111100011011110122121111112121212212111211222211221211221212212121221111222122211212221111111111111111111", "positions_angstrom": [[3.377, 3.662, 6.119], [4.443, 4.417, 7.103], [7.275, 6.698, 9.217], [1.589, 1.418, 11.451], [6.166, 9.605, 14.037], [9.835, 7.973, 11.92], [4.053, 10.207, 8.568], [3.452, 9.07, 7.565], [10.32, 10.194, 5.932], [0.429, 7.787, 7.216], [9.6, 4.135, 7.43], [0.34, 0.339, 14.113], [4.21, 10.496, 10.196], [0.727, 4.237, 5.475], [4.177, 6.779, 14.303], [3.084, 0.976, 10.95], [0.702, 7.245, 11.493], [1.226, 7.245, 8.564], [0.24, 4.218, 8.549], [2.132, 7.746, 12.027], [5.361, 7.169, 7.047], [0.87, 9.965, 8.387], [9.397, 2.346, 5.442], [8.816, 8.857, 10.858], [0.713, 1.451, 10.122], [4.699, 8.564, 6.66], [6.906, 3.045, 10.629], [9.644, 3.925, 5.843], [10.428, 0.563, 9.062], [9.555, 9.878, 13.851], [7.739, 1.275, 12.289], [4.219, 6.012, 6.98], [7.773, 5.666, 8.075], [6.551, 6.678, 6.055], [0.963, 4.216, 11.137], [4.848, 4.391, 11.197], [10.284, 3.898, 10.064], [0.819, 9.331, 6.887], [5.201, 5.575, 14.657], [2.749, 7.837, 8.402], [1.814, 3.294, 6.322], [8.322, 7.826, 9.675], [1.266, 2.929, 12.11], [1.379, 10.198, 15.122], [4.545, 7.213, 12.75], [3.661, 7.592, 11.453], [6.019, 4.172, 6.71], [0.948, 5.666, 8.66], [6.392, 1.782, 11.542], [5.616, 0.718, 10.555], [9.992, 1.498, 7.809], [9.389, 10.166, 10.003], [1.41, 1.772, 5.911], [3.819, 4.816, 10.042], [2.364, 9.515, 6.436], [7.235, 5.285, 6.565], [4.123, 9.045, 10.917], [2.37, 4.277, 10.411], [0.676, 7.733, 9.962], [5.786, 9.122, 15.537], [6.481, 4.473, 11.28], [4.112, 3.984, 8.627], [5.928, 7.349, 8.575], [10.37, 1.303, 6.228], [6.976, 5.796, 10.518], [0.607, 5.619, 11.887], [1.483, 3.366, 7.92], [5.407, 2.221, 12.775], [7.691, 9.189, 11.931], [4.544, 8.063, 15.29], [3.737, 6.439, 10.291], [8.346, 4.826, 5.449], [0.732, 9.168, 19.743], [3.401, 5.233, 22.741], [10.4, 10.482, 22.738], [8.697, 1.127, 20.854], [6.9, 7.761, 22.551], [8.901, 2.99, 17.135], [8.512, 6.372, 16.837], [3.658, 7.606, 20.289], [5.193, 6.396, 20.915], [3.093, 4.147, 19.416], [5.116, 1.169, 20.983], [10.401, 3.759, 24.126], [0.119, 4.097, 19.256], [8.649, 2.466, 24.498], [8.184, 3.547, 20.172], [1.65, 1.096, 23.02], [1.709, 1.627, 20.841], [5.149, 7.718, 24.506], [3.401, 3.758, 24.123], [3.065, 6.879, 18.543], [5.152, 1.095, 23.02], [5.567, 3.564, 20.189], [1.734, 6.602, 20.816], [4.022, 3.084, 14.916], [3.399, 2.507, 22.537], [7.235, 7.484, 18.037], [6.45, 1.05, 18.624], [1.654, 4.906, 24.557], [3.4, 10.48, 22.735], [8.65, 6.351, 23.038], [1.65, 2.465, 24.491], [3.532, 9.56, 20.054], [1.699, 5.458, 19.021], [8.651, 10.162, 24.554], [10.401, 5.235, 22.745], [4.727, 10.285, 18.405], [10.399, 9.015, 24.133], [1.84, 0.183, 19.216], [1.202, 5.099, 16.999], [5.15, 2.464, 24.492], [10.393, 2.511, 22.539], [9.73, 4.893, 17.329], [5.151, 4.905, 24.556], [10.038, 7.688, 20.227], [10.391, 7.762, 22.552], [8.648, 7.719, 24.513], [3.603, 1.549, 18.816], [6.899, 2.509, 22.538], [6.638, 5.665, 18.596], [8.65, 1.099, 23.023], [6.891, 1.934, 20.358], [5.152, 6.347, 23.034], [6.902, 3.758, 24.126], [8.526, 8.489, 19.11], [7.079, 8.439, 16.212], [2.798, 9.987, 17.621], [8.659, 2.775, 15.227], [3.4, 9.014, 24.13], [6.902, 5.234, 22.743], [1.652, 10.161, 24.551], [10.199, 2.478, 20.299], [5.149, 10.161, 24.552], [1.648, 7.719, 24.505], [8.652, 4.907, 24.558], [6.906, 5.155, 20.461], [3.668, 2.615, 20.478], [6.9, 9.013, 24.132], [0.181, 1.282, 18.78], [1.65, 6.348, 23.034], [6.901, 10.481, 22.738], [3.398, 7.759, 22.549], [8.551, 6.322, 20.917], [7.862, 0.911, 15.084], [1.211, 0.445, 12.664], [10.396, 1.86, 14.525], [7.806, 10.407, 13.49], [1.726, 7.998, 16.486], [7.965, 6.528, 14.256], [10.455, 6.595, 18.666], [5.49, 3.719, 14.063], [1.604, 4.163, 14.644], [6.897, 4.569, 12.818], [5.072, 3.76, 17.45], [5.189, 10.346, 16.385], [9.592, 4.596, 15.161], [3.737, 0.575, 14.208], [6.729, 3.466, 15.296], [5.54, 8.451, 18.661], [2.65, 6.455, 14.554], [8.708, 0.209, 17.566]]}, "structure_after_r2SCAN": {"cell_angstrom": [10.5, 10.5, 30.0], "elements": "O Si Si Si O O O Si O O O Si Si O Si O Si Si Si O Si O O Si O O O Si Si O O O O O Si O O Si O O Si O O O O Si O O Si O O O O Si O Si O O O Si Si O O Si O O O O O O O O O O O O O O O Hf O O O Hf O O O Hf O O Hf O Hf O O O O Hf O O O Hf O O Hf O O Hf Hf Hf O O O Hf O Hf O O O O O Hf Hf Hf Hf O O O Hf Hf O O Hf O O O Hf Hf Hf O Hf O O O O O O Ti Ba Ba O Ti Ba O Ba O O Ba O O O Ba", "tags": "001111000001101110010001101001100011101001111100110101001111100011011110122121111112121212212111211222211221211221212212121221111222122211212221111111111111111111", "positions_angstrom": [[3.377, 3.662, 6.119], [4.443, 4.417, 7.103], [7.257, 6.669, 9.231], [1.594, 1.362, 11.46], [6.201, 9.39, 14.09], [9.796, 7.922, 11.881], [4.053, 10.207, 8.568], [3.452, 9.07, 7.565], [10.32, 10.194, 5.932], [0.429, 7.787, 7.216], [9.6, 4.135, 7.43], [0.386, 0.114, 14.095], [4.203, 10.446, 10.206], [0.727, 4.237, 5.475], [4.177, 6.601, 14.261], [3.084, 0.935, 10.935], [0.676, 7.209, 11.485], [1.226, 7.245, 8.564], [0.24, 4.218, 8.549], [2.099, 7.707, 12.046], [5.361, 7.169, 7.047], [0.87, 9.965, 8.387], [9.397, 2.346, 5.442], [8.8, 8.833, 10.834], [0.72, 1.429, 10.128], [4.699, 8.564, 6.66], [6.877, 2.949, 10.63], [9.644, 3.925, 5.843], [10.428, 0.563, 9.062], [9.565, 9.719, 13.798], [7.694, 1.211, 12.391], [4.219, 6.012, 6.98], [7.773, 5.666, 8.075], [6.551, 6.678, 6.055], [0.95, 4.163, 11.153], [4.841, 4.353, 11.191], [10.282, 3.872, 10.054], [0.819, 9.331, 6.887], [5.24, 5.426, 14.579], [2.749, 7.837, 8.402], [1.814, 3.294, 6.322], [8.316, 7.793, 9.657], [1.236, 2.868, 12.125], [1.443, 9.885, 15.025], [4.508, 7.117, 12.727], [3.619, 7.538, 11.454], [6.019, 4.172, 6.71], [0.948, 5.666, 8.66], [6.38, 1.696, 11.571], [5.625, 0.623, 10.579], [9.992, 1.498, 7.809], [9.384, 10.148, 9.985], [1.41, 1.772, 5.911], [3.796, 4.773, 10.055], [2.364, 9.515, 6.436], [7.235, 5.285, 6.565], [4.087, 8.988, 10.912], [2.36, 4.2, 10.424], [0.689, 7.734, 9.962], [5.798, 8.864, 15.575], [6.476, 4.391, 11.27], [4.112, 3.984, 8.627], [5.928, 7.349, 8.575], [10.37, 1.303, 6.228], [6.965, 5.722, 10.5], [0.586, 5.584, 11.861], [1.483, 3.366, 7.92], [5.344, 2.131, 12.761], [7.652, 9.169, 11.874], [4.511, 7.866, 15.282], [3.673, 6.393, 10.282], [8.346, 4.826, 5.449], [0.705, 8.8, 19.742], [3.417, 4.834, 22.789], [10.416, 10.083, 22.786], [8.716, 0.74, 20.891], [6.916, 7.361, 22.598], [8.906, 2.698, 17.182], [8.545, 6.071, 16.889], [3.672, 7.24, 20.355], [5.207, 6.012, 20.955], [3.146, 3.773, 19.442], [5.123, 0.772, 21.015], [10.417, 3.36, 24.174], [0.166, 3.726, 19.295], [8.665, 2.066, 24.546], [8.209, 3.166, 20.218], [1.666, 0.697, 23.068], [1.72, 1.245, 20.88], [5.165, 7.319, 24.554], [3.417, 3.359, 24.171], [3.074, 6.548, 18.599], [5.168, 0.696, 23.068], [5.586, 3.187, 20.285], [1.765, 6.215, 20.865], [4.128, 2.872, 15.025], [3.415, 2.108, 22.585], [7.214, 7.123, 18.079], [6.449, 0.746, 18.667], [1.67, 4.506, 24.605], [3.416, 10.081, 22.782], [8.666, 5.952, 23.086], [1.666, 2.066, 24.539], [3.508, 9.194, 20.097], [1.755, 5.085, 19.079], [8.667, 9.763, 24.602], [10.417, 4.836, 22.793], [4.724, 9.943, 18.489], [10.415, 8.616, 24.181], [1.831, -0.183, 19.261], [1.257, 4.777, 17.055], [5.166, 2.065, 24.54], [10.409, 2.111, 22.587], [9.778, 4.594, 17.4], [5.167, 4.505, 24.604], [10.034, 7.307, 20.268], [10.407, 7.363, 22.599], [8.664, 7.32, 24.56], [3.61, 1.194, 18.863], [6.915, 2.109, 22.586], [6.672, 5.287, 18.64], [8.666, 0.699, 23.071], [6.911, 1.561, 20.443], [5.168, 5.948, 23.082], [6.918, 3.358, 24.174], [8.523, 8.099, 19.14], [7.043, 8.101, 16.249], [2.811, 9.646, 17.653], [8.719, 2.52, 15.279], [3.416, 8.614, 24.177], [6.918, 4.834, 22.79], [1.668, 9.761, 24.599], [10.209, 2.113, 20.346], [5.165, 9.761, 24.6], [1.664, 7.32, 24.552], [8.668, 4.507, 24.606], [6.919, 4.784, 20.513], [3.682, 2.243, 20.533], [6.916, 8.614, 24.18], [0.177, 0.928, 18.814], [1.666, 5.949, 23.082], [6.917, 10.081, 22.786], [3.414, 7.359, 22.597], [8.572, 5.932, 20.961], [7.883, 0.675, 15.144], [1.227, 0.352, 12.643], [10.468, 1.611, 14.601], [7.803, 10.251, 13.51], [1.777, 7.663, 16.533], [8.015, 6.234, 14.363], [10.479, 6.219, 18.718], [5.528, 3.564, 14.096], [1.695, 3.878, 14.738], [6.923, 4.434, 12.796], [5.227, 3.235, 17.537], [5.225, 10.074, 16.458], [9.673, 4.321, 15.23], [3.765, 0.339, 14.293], [6.831, 3.322, 15.266], [5.546, 8.113, 18.722], [2.666, 6.205, 14.506], [8.679, -0.122, 17.648]]}, "run_times": ["melt and quench of 2 cells with the learned potential PET-MAD, 64 runs (162 atoms): 2,388 to 5,431 s each on 4 vCPUs (AMD EPYC, Intel Xeon).", "r²SCAN relaxation, 127 runs (162 atoms): 102 to 823 s each on 16 vCPUs (AMD EPYC, Intel Xeon).", "HSE06 single point, 4 runs (162 atoms): 502 to 1,070 s each on 16 vCPUs (AMD EPYC, Intel Xeon)."]}